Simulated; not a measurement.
{"formula": "FeAuF6", "space_group": "R-3", "property": "surface energy and band edges", "of": {"face": "(1 0 -1 1)", "termination": "half a plane of Au, with F at 0.54 Å beneath it as cut"}, "method": {"name": "r²SCAN+U (U = 2.5 eV on Fe) on a slab, with HSE06 for the band edges that are marked so", "program": "dft"}, "notes": ["The cut leaves half of one plane on each side, and a face that ends in a whole plane can have very different values.", "The cut breaks 11.8 Au–F (2.11 Å) bonds per nm², for the two new faces together.", "With a U, the d or f electrons at a face may have several states, and no other was sought.", "The slab is bare and stoichiometric. A learned potential (PET-OMat) chose its cut and starting positions, from which r²SCAN+U relaxed it, with its middle held.", "The values leave out spin–orbit coupling.", "The remaining notes are on the crystal's structure and ground state.", "r²SCAN+U can choose the wrong magnetic order, or give one to a crystal that really has none."], "caution": "Some of these results are doubtful; see the notes after them.", "values": {"surface_energy_J_per_m2": null, "ionisation_energy_eV": null, "electron_affinity_eV": null}, "structure": {"cell": {"a": 5.136, "c": 14.135}, "sites": [["Fe", "3a", 0, 0, 0], ["Au", "3b", 0, 0, 0.5], ["F", "18f", 0.0168, 0.3735, 0.7457]], "relaxed_in": "r²SCAN+U (U = 2.5 eV on Fe)", "starting_structure": "a calculated one, made by putting other elements into a structure from the Materials Project or the Crystallography Open Database and relaxing it with the learned potential PET-OMat", "slab": {"atoms": 80, "thickness_A": 21.2, "surface_cell": {"a": 5.14, "b": 9.88, "gamma": 90.0}}}, "ground_state": {"method": "r²SCAN+U", "program": "dft", "energy_above_hull_meV_per_atom": 88, "magnetic_order": "ferrimagnetic"}, "notes_on_the_results": {"notes": ["The slab, or the cell that it's set against, may not have kept the crystal's state of spins and orbitals. So its figures are unreliable, and none is given as a value.", "The remaining notes are on the crystal's structure and ground state.", "The crystal has moments on Au, which has no U, and in our tests on such compounds the gap in r²SCAN+U was typically a third of HSE06's."], "on_the_method": {"known_error": "None applies, since it gives no value."}}, "run_times": {"this_property": ["The learned potential PET-OMat, first guess at the structure, which DFT may not use (8 atoms): 14 s on 4 vCPUs (AMD EPYC).", "The learned potential PET-OMat, screening and relaxations of candidate slabs, 3 runs (at most 96 atoms): from 79 s (1 face) to 9.5 min (14 faces) on 16 vCPUs (AMD EPYC), summing to 13 min.", "r²SCAN+U relaxation in a fixed cell, 7 runs (spin-polarised, cell with vacuum): from 37 s (32 atoms, 9 k-points, 6 steps) to 6.5 min (80 atoms, 15 k-points, 7 steps) on 16 vCPUs (Intel Xeon), summing to 15 min.", "r²SCAN+U single point, 11 runs (spin-polarised): from 13 s (32 atoms, 12 k-points, cell with vacuum) to 7.9 min (40 atoms, 110 k-points, cell with vacuum) on 16 vCPUs, summing to 19 min.", "r²SCAN+U single point (8 atoms, 120 k-points, spin-polarised): 26 s on 4 vCPUs (Intel Xeon).", "r²SCAN+U single point with band energies, 3 runs (spin-polarised, cell with vacuum): from 68 s (48 atoms, 12 k-points, bands at 29 k-points) to 5.3 min (40 atoms, 110 k-points, bands at 38 k-points) on 16 vCPUs (Intel Xeon), summing to 10 min.", "r²SCAN+U single point with band energies (8 atoms, 4×4×4 k-mesh, bands at 1 k-point, spin-polarised): 7 s on 4 vCPUs (Intel Xeon).", "HSE06 single point with band energies (8 atoms, 4×4×4 k-mesh, bands at 2 k-points, spin-polarised): 19 s on 16 vCPUs (AMD EPYC).", "HSE06 single point, 3 runs (spin-polarised, cell with vacuum): from 2.2 min (32 atoms, 6 k-points) to 8.5 min (48 atoms, 8 k-points) on 16 vCPUs (Intel Xeon), summing to 13 min.", "Together these used 19 vCPU-hours.", "These runs were for 3 cuts of its faces together."]}}